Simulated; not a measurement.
{"formula": "CaFe3Si2", "space_group": "P6/mmm", "property": "Bader charges", "method": {"name": "r²SCAN, with Bader's analysis of the density", "program": "our DFT code", "known_error": "In our tests on over 100 crystals, our DFT code's and VASP's mean charges of an element differed by 0.01 e in the median, and by about 0.3 e at most, in perchlorates, where our DFT code's match a calculation with all the electrons."}, "notes": ["A Bader charge is not an oxidation state: in a salt it's usually smaller, and in an alloy it also counts how the atoms share the space.", "Our own script averages the atoms' charges, and gives any maximum of the density on a bond between two like atoms of a non-metal or metalloid to those atoms.", "Electrons between the atoms, as in an electride, count as an atom's unless the density has a maximum there.", "The remaining notes are on the crystal's structure and ground state.", "r²SCAN puts the magnetic metals Cr, Fe and Co too low in energy beside many of their compounds, so one that has been made can seem unstable, most of all where that element is among its competing phases.", "r²SCAN can give a metal moments that are too large, or that the real one lacks, and can choose the wrong order."], "values": {"mean_charges_e": {"Ca": 1.34, "Fe": -0.13, "Si": -0.48}, "mean_basin_volumes_Å3": {"Ca": 12.3, "Fe": 14.4, "Si": 16.0}}, "structure": {"cell": {"a": 5.15, "c": 3.812}, "sites": [["Ca", "1a", 0, 0, 0], ["Fe", "3g", 0.5, 0, 0.5], ["Si", "2c", "1/3", "2/3", 0]], "relaxed_in": "r²SCAN", "starting_structure": "a calculated one from the Alexandria database"}, "ground_state": {"method": "r²SCAN", "program": "our DFT code", "energy_above_hull_meV_per_atom": 96, "magnetic_order": "antiferromagnetic"}, "notes_on_the_results": {"notes": ["The remaining notes are on the crystal's structure and ground state.", "Another structure of this formula, one from Alexandria in space group P6_3/mmc, lies 80 meV per atom below the crystal."]}, "run_times": {"this_property": ["Our DFT code, r²SCAN single point with Bader charges (12 atoms, 700 k-points, spin-polarised): 16 s on 16 vCPUs (Intel Xeon)."]}}